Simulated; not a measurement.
{"material": "amorphous Zr₀.₆Hf₀.₄O₂ on GaAs", "family": "amorphous insulators on silicon, germanium and other cubic channels", "design": {"channel": "GaAs", "host": "Zr", "guest": "Hf", "share": 0.4, "nitrogen": 0}, "what": "one cell of amorphous Zr₀.₆Hf₀.₄O₂", "formula": "Hf13Zr20O66", "method": "Quenched from the melt with the learned potential PET-MAD, which also gave the vibrations, and relaxed with its cell in r²SCAN (our DFT code). The gap with vibrations is from one snapshot, so its difference from the gap at rest is noisy. A gap is at Γ. It passes over one filled level for every 20 anions, and up to as many empty ones that are spread over fewer than ten atoms. The optical permittivity is from r²SCAN in VASP.", "check_against_measurements": {"summary": "This method failed its check, against internal photoemission from one group on 12 channels and photoemission from seven groups on silicon. Between channels, a change in the insulator's conduction edge over the channel's valence edge was 0.68 eV off (root mean square), where 0.5 was allowed and predicting no change gives 0.70. A change of insulator was 0.69 eV off for electrons, against 0.64, and 0.87 for holes, against 0.92. Without silica, both were about twice as far off as predicting no change. Against internal photoemission, the conduction edges of insulators other than silica lay 0.5 eV too low on silicon, on average, and 0.5 eV too high on germanium. Barriers for holes were 0.7 eV too high on average, and Al₂O₃'s and HfO₂'s on silicon 0.9 to 2.3 eV too high. Nine of the alloy channels weren't compared, SiGe among them. The channel's gap, which the barrier for electrons subtracts, is unchecked, as are the density, the permittivity and the bonds.", "properties": {}}, "caveats": ["By our own rule, a cell is partly crystallised if its cations' strongest Bragg peak is over half a perfect crystal's. Glassy ones have 0.15 to 0.4 of it, and some lie between.", "The hybrid's gaps of these glasses can miss those of real films by about 2 eV either way. Silica's is 9.9 eV against a measured 8.9 (Afanas'ev and Stesmans, 2000)."], "quench_ps": 14.1, "partly_crystallised": false, "density_g_cm3": 6.916, "optical_permittivity_zz": 4.466, "gap_ev": {"r2scan": 4.191, "hse06": 5.279, "dielectric_dependent_pbe0": 5.797, "dielectric_dependent_pbe0_with_vibrations": 5.597}, "cations": {"Hf": {"anions_around": 6.462, "median_bond_angstrom": 2.12}, "Zr": {"anions_around": 6.45, "median_bond_angstrom": 2.124}}, "largest_force_left_ev_angstrom": 0.02, "structure_from_learned_potential": {"lattice_angstrom": [[10.77, 0.0, 0.0], [0.0, 10.77, 0.0], [0.0, 0.0, 10.77]], "sites_fractional": [["O", 0.2496, 0.3451, 0.4935], ["Zr", 0.8268, 0.5769, 0.7487], ["O", 0.866, 0.3544, 0.0983], ["O", 0.1378, 0.2908, 0.1671], ["Zr", 0.5187, 0.2356, 0.2744], ["Zr", 0.0373, 0.7822, 0.8169], ["O", 0.0426, 0.31, 0.3955], ["Zr", 0.0508, 0.8912, 0.1127], ["O", 0.4634, 0.2016, 0.9464], ["O", 0.5984, 0.6797, 0.3457], ["Hf", 0.2284, 0.2569, 0.3307], ["O", 0.1208, 0.0662, 0.0779], ["O", 0.8735, 0.1185, 0.0338], ["O", 0.4731, 0.6875, 0.1184], ["O", 0.1483, 0.8399, 0.266], ["Hf", 0.897, 0.8082, 0.5408], ["Hf", 0.5778, 0.0938, 0.8415], ["Zr", 0.024, 0.237, 0.0168], ["O", 0.5887, 0.9429, 0.5668], ["Zr", 0.5743, 0.5915, 0.966], ["O", 0.6217, 0.4257, 0.5948], ["O", 0.6143, 0.0782, 0.3254], ["O", 0.4926, 0.7673, 0.8902], ["Hf", 0.4357, 0.0689, 0.5843], ["O", 0.9432, 0.8936, 0.9472], ["O", 0.4571, 0.9674, 0.7625], ["O", 0.0101, 0.1604, 0.8406], ["O", 0.3991, 0.5534, 0.45], ["O", 0.9414, 0.7072, 0.3896], ["O", 0.1648, 0.3612, 0.7351], ["O", 0.7652, 0.4936, 0.9368], ["O", 0.9588, 0.7109, 0.1406], ["Hf", 0.1788, 0.1622, 0.7357], ["O", 0.0593, 0.4434, 0.9923], ["O", 0.1633, 0.8023, 0.974], ["O", 0.3329, 0.4985, 0.973], ["O", 0.6534, 0.2274, 0.1447], ["O", 0.2499, 0.0283, 0.5983], ["O", 0.6533, 0.8849, 0.2145], ["Zr", 0.2111, 0.4617, 0.1107], ["Zr", 0.3633, 0.3667, 0.8431], ["Hf", 0.1155, 0.6563, 0.3373], ["Hf", 0.9015, 0.3762, 0.2897], ["O", 0.8203, 0.1417, 0.5644], ["O", 0.7051, 0.7118, 0.0591], ["O", 0.562, 0.4098, 0.36], ["Zr", 0.0728, 0.3903, 0.582], ["O", 0.3568, 0.3828, 0.2345], ["Zr", 0.5765, 0.8899, 0.3925], ["Zr", 0.5882, 0.8108, 0.715], ["O", 0.9448, 0.9116, 0.7122], ["O", 0.128, 0.5514, 0.5022], ["O", 0.8857, 0.4075, 0.693], ["O", 0.3979, 0.9546, 0.4187], ["O", 0.4335, 0.2097, 0.448], ["O", 0.146, 0.0951, 0.3525], ["O", 0.5826, 0.1736, 0.6674], ["Zr", 0.2975, 0.6425, 0.5974], ["Hf", 0.5602, 0.8487, 0.0592], ["O", 0.3601, 0.2219, 0.7002], ["O", 0.0403, 0.5044, 0.2313], ["O", 0.6471, 0.0136, 0.0122], ["Hf", 0.4581, 0.5556, 0.2559], ["O", 0.4498, 0.7411, 0.62], ["O", 0.2194, 0.7566, 0.4704], ["O", 0.8185, 0.3923, 0.4574], ["O", 0.94, 0.6413, 0.8898], ["Hf", 0.2086, 0.937, 0.4296], ["Zr", 0.7416, 0.2818, 0.6437], ["O", 0.2173, 0.7495, 0.7432], ["O", 0.7967, 0.5458, 0.2656], ["O", 0.0154, 0.9421, 0.4781], ["O", 0.2251, 0.254, 0.9362], ["O", 0.3614, 0.1495, 0.2111], ["Zr", 0.6933, 0.5344, 0.4463], ["O", 0.8862, 0.9258, 0.2062], ["Zr", 0.868, 0.0313, 0.8535], ["O", 0.7644, 0.8573, 0.4179], ["Zr", 0.3155, 0.8558, 0.8719], ["O", 0.7479, 0.6669, 0.5799], ["O", 0.55, 0.4175, 0.8727], ["O", 0.5767, 0.4653, 0.1105], ["O", 0.2369, 0.0216, 0.8571], ["O", 0.3926, 0.9399, 0.0351], ["Zr", 0.3032, 0.1098, 0.0361], ["Hf", 0.8002, 0.7505, 0.2461], ["Zr", 0.4329, 0.3875, 0.5346], ["Hf", 0.6778, 0.3369, 0.9966], ["O", 0.9685, 0.6776, 0.6645], ["Hf", 0.7538, 0.0624, 0.1794], ["O", 0.7046, 0.953, 0.7889], ["O", 0.3715, 0.4856, 0.6881], ["O", 0.6658, 0.6579, 0.7995], ["O", 0.8647, 0.1808, 0.2916], ["O", 0.2662, 0.6006, 0.2288], ["Zr", 0.9651, 0.1228, 0.4472], ["O", 0.059, 0.1941, 0.5957], ["Zr", 0.9141, 0.5466, 0.0544], ["O", 0.7336, 0.217, 0.846]]}, "structure_after_r2scan": {"lattice_angstrom": [[10.567, 0.182, 0.03], [0.182, 10.656, -0.17], [0.03, -0.17, 11.096]], "sites_fractional": [["O", 0.2405, 0.3185, 0.4965], ["Zr", 0.8321, 0.578, 0.7432], ["O", 0.8554, 0.3763, 0.1066], ["O", 0.1098, 0.3009, 0.1814], ["Zr", 0.5153, 0.2421, 0.2845], ["Zr", 0.0455, 0.7825, 0.8215], ["O", 0.0153, 0.3241, 0.4098], ["Zr", 0.0707, 0.891, 0.116], ["O", 0.4507, 0.189, 0.9393], ["O", 0.5545, 0.6822, 0.3474], ["Hf", 0.2134, 0.2615, 0.3248], ["O", 0.1226, 0.0717, 0.0799], ["O", 0.8601, 0.1492, 0.037], ["O", 0.4881, 0.6885, 0.0998], ["O", 0.156, 0.8362, 0.2741], ["Hf", 0.902, 0.8161, 0.5539], ["Hf", 0.5713, 0.0758, 0.8422], ["Zr", 0.0206, 0.2531, 0.0228], ["O", 0.5818, 0.9253, 0.5557], ["Zr", 0.5602, 0.5726, 0.9352], ["O", 0.6055, 0.4011, 0.5927], ["O", 0.6139, 0.0656, 0.3074], ["O", 0.4991, 0.76, 0.8752], ["Hf", 0.4354, 0.0546, 0.5827], ["O", 0.9522, 0.8992, 0.9578], ["O", 0.4558, 0.9541, 0.7505], ["O", 0.0077, 0.1597, 0.8519], ["O", 0.4093, 0.5112, 0.4798], ["O", 0.9661, 0.717, 0.4032], ["O", 0.15, 0.3456, 0.7447], ["O", 0.7791, 0.4659, 0.906], ["O", 0.9727, 0.7239, 0.1268], ["Hf", 0.1615, 0.1506, 0.7295], ["O", 0.0502, 0.4571, 0.0071], ["O", 0.1773, 0.8053, 0.9739], ["O", 0.3443, 0.5015, 0.9851], ["O", 0.6302, 0.2218, 0.1378], ["O", 0.2455, 0.0214, 0.5992], ["O", 0.6776, 0.8595, 0.2022], ["Zr", 0.2038, 0.4639, 0.1147], ["Zr", 0.3543, 0.3566, 0.8606], ["Hf", 0.1436, 0.6507, 0.3547], ["Hf", 0.8866, 0.4125, 0.2953], ["O", 0.7982, 0.1635, 0.5488], ["O", 0.7131, 0.6912, 0.9976], ["O", 0.5787, 0.4211, 0.3291], ["Zr", 0.0697, 0.3885, 0.5877], ["O", 0.3549, 0.3793, 0.2342], ["Zr", 0.5781, 0.8876, 0.3768], ["Zr", 0.5982, 0.7949, 0.7033], ["O", 0.9571, 0.9192, 0.7237], ["O", 0.1505, 0.5461, 0.5142], ["O", 0.8791, 0.4093, 0.6673], ["O", 0.3951, 0.9584, 0.4142], ["O", 0.4615, 0.203, 0.4608], ["O", 0.1369, 0.1008, 0.3544], ["O", 0.5746, 0.1575, 0.6791], ["Zr", 0.3059, 0.6353, 0.6045], ["Hf", 0.591, 0.8314, 0.0438], ["O", 0.3484, 0.2159, 0.7031], ["O", 0.0541, 0.5136, 0.2598], ["O", 0.6768, 0.0024, 0.0016], ["Hf", 0.4742, 0.5532, 0.224], ["O", 0.4823, 0.6986, 0.5967], ["O", 0.2352, 0.761, 0.4836], ["O", 0.7923, 0.4885, 0.4343], ["O", 0.9404, 0.6462, 0.8812], ["Hf", 0.2026, 0.9394, 0.4309], ["Zr", 0.7263, 0.2756, 0.6683], ["O", 0.2311, 0.7517, 0.7469], ["O", 0.8059, 0.5879, 0.2188], ["O", 0.0078, 0.9549, 0.484], ["O", 0.2255, 0.2793, 0.9802], ["O", 0.3529, 0.1492, 0.2198], ["Zr", 0.6166, 0.5528, 0.4775], ["O", 0.9077, 0.9506, 0.2174], ["Zr", 0.8629, 0.0287, 0.8693], ["O", 0.768, 0.8559, 0.4196], ["Zr", 0.3259, 0.8615, 0.8729], ["O", 0.7479, 0.7038, 0.6018], ["O", 0.5486, 0.3889, 0.8675], ["O", 0.5918, 0.4666, 0.0882], ["O", 0.2416, 0.0326, 0.8625], ["O", 0.4192, 0.9466, 0.0224], ["Zr", 0.3081, 0.1105, 0.0435], ["Hf", 0.8462, 0.7662, 0.2654], ["Zr", 0.4124, 0.3541, 0.5761], ["Hf", 0.697, 0.3232, 0.0015], ["O", 0.9801, 0.6808, 0.6638], ["Hf", 0.7563, 0.0683, 0.1772], ["O", 0.7092, 0.9356, 0.7831], ["O", 0.3551, 0.4819, 0.7155], ["O", 0.6466, 0.6129, 0.7714], ["O", 0.8438, 0.2059, 0.2921], ["O", 0.281, 0.6052, 0.2263], ["Zr", 0.9491, 0.1356, 0.4376], ["O", 0.043, 0.1927, 0.5942], ["Zr", 0.8798, 0.5677, 0.0435], ["O", 0.7297, 0.1968, 0.8459]]}, "run_times": ["r²SCAN and HSE06 on the channel's crystal in our DFT code (8 atoms): 46 s on 16 vCPUs (Intel Xeon).", "melt, quench and vibrations of the glass with PET-MAD, 6 runs (99 atoms): 1,718 to 1,877 s each on 4 vCPUs (AMD EPYC).", "r²SCAN relaxation of the glass in our DFT code, 6 runs (99 atoms): 141 to 843 s each on 16 vCPUs (AMD EPYC, Intel Xeon).", "levels of the glass in our DFT code, once with HSE06 and twice with dielectric-dependent PBE0, 6 runs (99 atoms): 269 to 452 s each on 16 vCPUs (AMD EPYC).", "melt and quench of the insulator on the channel with PET-MAD, 10 runs (226 atoms): 507 to 1,978 s each on 16 vCPUs (AMD EPYC, Intel Xeon).", "r²SCAN relaxation of the stack in our DFT code, 10 runs (226 atoms): 268 to 491 s each on 16 vCPUs (AMD EPYC, Intel Xeon)."]}